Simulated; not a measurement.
{"formula": "Hg4TeSeS2", "space_group": "I-42m", "property": "relaxed structure and formation energy", "method": {"name": "r²SCAN+rVV10", "program": "our DFT code", "known_error": "On compounds with a large volume per atom in our tests, it missed measured formation enthalpies by 0.06 eV per atom and volumes by 1.7% on average. Its competing phases and elements may have used one too. Put on one zero, their energies agreed within 0.13 meV per atom in nine of ten, but about one magnetic run in fifty ended in another state."}, "notes": ["A learned potential took the relaxation's first steps, and DFT finished it. No distortion of lower symmetry was looked for, except any that an order of spins or orbitals brings, so the crystal may be unstable against one.", "The values with spin–orbit coupling rest on a further run, with no atom moved. All the others leave it out. In our tests on six compounds, our DFT code and VASP differed by 0.01 eV per atom on average in the coupling's effect on the formation energy.", "The hull is built from a list of measured and predicted phases of these elements, in the same method. Most of those were relaxed by a learned potential and then loosely by DFT, which in a few left the potential's cell as it was.", "Our list of phases has no other structure of this formula, so none was compared."], "caution": "Some of these results are doubtful; see the notes after them.", "values": {"formation_energy_eV_per_atom": -0.179, "energy_above_hull_meV_per_atom": 45, "cohesive_energy_eV_per_atom": 1.97, "band_gap_eV": 0.0, "states_at_fermi_level_per_eV_per_atom": 0.006, "unenhanced_sommerfeld_coefficient_mJ_per_K2_per_mol_of_atoms": 0.015, "density_g_per_cm3": 7.79, "volume_Å3_per_atom": 28.59, "magnetic_order": "none", "formation_energy_with_spin_orbit_eV_per_atom": -0.192, "band_gap_with_spin_orbit_eV": 0.0, "states_at_fermi_level_with_spin_orbit_per_eV_per_atom": 0.0, "dimensions_of_bonding": 3, "is_polar": false, "nearest_neighbours_Å": {"Hg–S": 2.58, "Hg–Se": 2.66, "Hg–Te": 2.79}, "neighbours": {"Hg": "2 S at 2.58 Å, 1 Se at 2.66 Å and 1 Te at 2.79 Å [HgS₂SeTe tetrahedron, angles 105 to 114°]", "Te": "4 Hg at 2.79 Å", "Se": "4 Hg at 2.66 Å", "S": "4 Hg at 2.58 Å"}, "lowest_mixture_of_other_formulas": [{"formula": "HgS", "space_group": "P3_221", "share_of_atoms": 0.5, "formation_energy_eV_per_atom": -0.242, "structure_is_from": "the Materials Project"}, {"formula": "HgSe", "space_group": "P3_221", "share_of_atoms": 0.25, "formation_energy_eV_per_atom": -0.254, "structure_is_from": "the Materials Project"}, {"formula": "HgTe", "space_group": "F-43m", "share_of_atoms": 0.25, "formation_energy_eV_per_atom": -0.161, "structure_is_from": "the Materials Project"}], "energy_above_that_mixture_meV_per_atom": 45}, "structure": {"cell": {"a": 6.117, "c": 12.222}, "sites": [["Hg", "8i", 0.2406, 0.2406, 0.3649], ["Te", "2a", 0, 0, 0], ["Se", "2b", 0, 0, 0.5], ["S", "4d", 0, 0.5, 0.25]], "relaxed_in": "r²SCAN+rVV10", "before_relaxation": {"source": "a calculated one from the Alexandria database", "space_group": "I-42m", "cell": {"a": 6.224, "c": 12.463}, "sites": [["Hg", "8i", 0.2414, 0.2414, 0.3654], ["Te", "2a", 0, 0, 0], ["Se", "2b", 0, 0, 0.5], ["S", "4d", 0, 0.5, 0.25]]}}, "notes_on_the_results": {"notes": ["The states at the Fermi level are averaged over about 0.1 eV. The mesh of k-points doesn't resolve so few, so they and the Sommerfeld coefficient are only rough.", "Through its 1 Te, 1 Se and 2 S, Hg shares corners with 12 Hg (Hg–S/Se/Te–Hg 103 to 114°).", "The formation energy is relative to solid Hg, trigonal Te, trigonal Se and orthorhombic S₈.", "The HgSe in the mixture lies 24 meV per atom below its usual form, which is in space group F-43m (COD 9000047).", "No lower state came from starting with parallel spins.", "Any gap is under 0.05 eV, as the valence and conduction bands touch or nearly do.", "With spin–orbit coupling any gap is at most 0.04 eV.", "Its bands, in r²SCAN+rVV10, touch or overlap only slightly, and that functional can close a real gap."]}, "run_times": {"relaxation_and_ground_state": ["The learned potential PET-MAD, first guess at the structure, which DFT may not use (8 atoms): 21 s on 4 vCPUs (AMD EPYC).", "Our DFT code, r²SCAN+rVV10 single point, 5 runs (8 atoms): from 8 s (147 k-points, light settings) to 19 s (392 k-points) on 4 vCPUs (AMD EPYC), summing to 64 s.", "Our DFT code, r²SCAN+rVV10 relaxation (8 atoms, 200 k-points, 5 steps): 12 s on 16 vCPUs (AMD EPYC).", "Our DFT code, r²SCAN+rVV10 single point with band energies, 2 runs (8 atoms, 200 k-points): 13 s (bands at 112 k-points) and 14 s (bands at 301 k-points) on 16 vCPUs (AMD EPYC).", "Our DFT code, r²SCAN+rVV10 single point with band energies (8 atoms, 200 k-points, bands at 3 k-points): 13 s on 4 vCPUs (AMD EPYC).", "Our DFT code, r²SCAN+rVV10 single point with density of states (8 atoms, 75 k-points, 600-point k-mesh for the density of states): 28 s on 4 vCPUs (AMD EPYC).", "Our DFT code, r²SCAN+rVV10+SOC single point with density of states (8 atoms, 75 k-points, 600-point k-mesh for the density of states): 50 s on 16 vCPUs (AMD EPYC).", "Our DFT code, r²SCAN+rVV10+SOC single point with band energies (8 atoms, 75 k-points, bands at 9 k-points): 11 s on 16 vCPUs (AMD EPYC).", "Together these used 35 vCPU-minutes."]}}